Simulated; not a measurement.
{"formula": "NbCoRuZn", "space_group": "F-43m", "property": "surface energy and work function", "of": {"face": "(1 1 1)", "terminations": ["half a plane of Co, with Zn at 0.87 Å beneath it as cut", "half a plane of Co, with Nb at 0.87 Å beneath it as cut"]}, "method": {"name": "r²SCAN on a slab", "program": "dft", "known_error": "In our r²SCAN tests on four faces of Fe and Ni, work functions were 0.25 to 1.0 eV too low, and Fe's mean surface energy matched measurement; other magnets' are untested."}, "notes": ["The slab was started in the crystal's magnetic order, and no other was tried at the face.", "The surface stress is rough: in our test on one face of a metal, it went from 0.8 to 1.9 N/m with the mesh and the thickness.", "The moments are sizes, for each element's outermost atoms, however deep those lie. Each is within a sphere whose radius is about 0.4 of its atom's shortest bond, so a change in that bond at the face changes the value by that alone.", "The cut leaves half of one plane on each side, and a face that ends in a whole plane can have very different values.", "The cut breaks 19.0 Co–Ru (3.01 to 3.02 Å), 19.0 Nb–Zn (3.01 to 3.02 Å), 12.7 Co–Zn (2.61 Å), 12.7 Nb–Co (2.61 Å), 6.3 Nb–Ru (2.61 Å) and 6.3 Ru–Zn (2.61 Å) bonds per nm², for the two new faces together.", "The slab's two sides differ, so its energy and stress are their means, and any pair of numbers is in the order of the terminations.", "The slab is bare and stoichiometric. A learned potential (PET-OMat) chose its cut and starting positions, from which r²SCAN relaxed it, with its middle held. A reconstruction may have been missed, and no other thickness was tried.", "The remaining notes are on the crystal's structure and ground state.", "r²SCAN puts the magnetic metals Cr, Fe and Co too low in energy beside many of their compounds, so one that has been made can seem unstable, most of all where that element is among its competing phases.", "r²SCAN can give a metal moments that are too large, or that the real one lacks, and can choose the wrong order."], "structure": {"cell": {"a": 6.033}, "sites": [["Nb", "4a", 0, 0, 0], ["Co", "4c", 0.25, 0.25, 0.25], ["Ru", "4d", 0.75, 0.75, 0.75], ["Zn", "4b", 0.5, 0.5, 0.5]], "relaxed_in": "r²SCAN", "starting_structure": "a calculated one from the Open Quantum Materials Database", "slab": {"atoms": 24, "thickness_A": 10.4, "surface_cell": {"a": 4.27, "b": 7.38, "gamma": 90.0}}}, "values": {"mean_surface_energy_J_per_m2": 2.63, "work_function_eV": [4.41, 3.96], "mean_tensile_surface_stress_averaged_over_directions_N_per_m": 1.2, "outer_atoms_move_out_from_slab_middle_A": [{"Co": -0.24}, {"Co": -0.19}], "moment_within_spheres_of_topmost_atoms_μB": [{"Co": 1.91}, {"Co": 1.81}], "their_moment_within_spheres_in_the_crystal_μB": [{"Co": 0.95}, {"Co": 0.95}]}, "ground_state": {"method": "r²SCAN", "program": "dft", "energy_above_hull_meV_per_atom": 25, "magnetic_order": "antiferromagnetic"}, "notes_on_the_results": {"notes": ["Another cut of this face gives 2.65 J/m², as the mean of its two sides."]}, "run_times": {"this_property": ["The learned potential PET-OMat, first guess at the structure, which DFT may not use (8 atoms): 9 s on 4 vCPUs (AMD EPYC).", "The learned potential PET-OMat, screening and relaxations of candidate slabs, 3 runs (at most 96 atoms): from 30 s (1 face) to 76 s (8 faces) on 16 vCPUs, summing to 2.3 min.", "r²SCAN relaxation in a fixed cell, 6 runs (spin-polarised, cell with vacuum): from 46 s (16 atoms, 81 k-points, 5 steps) to 5.2 min (24 atoms, 45 k-points, 7 steps) on 16 vCPUs, summing to 19 min.", "r²SCAN single point, 10 runs (spin-polarised): from 34 s (8 atoms, 1,859 k-points) to 4.6 min (32 atoms, 81 k-points, cell with vacuum) on 16 vCPUs, summing to 23 min.", "Together these used 12 vCPU-hours.", "These runs were for 6 cuts of its faces together."]}}